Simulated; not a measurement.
{"formula": "Cu2ZnSnSe2S2", "space_group": "Fmm2", "property": "infrared spectrum", "method": {"name": "r²SCAN, from the harmonic vibrations at Γ and the Born charges", "program": "dft", "known_error": "In our tests of r²SCAN on 200 measured infrared and Raman lines of 41 crystals, half of the frequencies were within 1.6% and nine in ten within 7%, soft ones worst, but no intensity was compared with a measurement."}, "notes": ["By symmetry, the optical modes are 3A2, seen in Raman spectra alone; and 6A1 + 6B1 + 6B2, seen in both Raman and infrared spectra.", "The lines are at their harmonic, transverse frequencies. Stability away from Γ wasn't calculated. Intensities are areas, averaged over directions and for a mole of the formula as it's written. A relative one has the largest as 100, and is null where symmetry forbids the line. Brackets give the direction of the field that is absorbed. Only the main shares of the kinetic energy are given. A line with no motion named may still stretch bonds.", "The remaining notes are on the crystal's structure and ground state.", "The ground state's two gaps alone don't show whether spin–orbit coupling has inverted the bands.", "r²SCAN puts Cu's and Ag's filled d levels too high, so such a compound's gap is typically 0.6 to 1.1 eV too narrow, and can close."], "caution": "Some of these results are doubtful; see the notes after them.", "structure": {"cell": {"a": 7.794, "b": 7.877, "c": 11.151}, "sites": [["Cu", "8b", 0.25, 0.25, 0], ["Zn", "4a", 0, 0, 0.2283], ["Sn", "4a", 0, 0, 0.7349], ["Se", "8c", 0, 0.2388, 0.3705], ["S", "8d", 0.2447, 0, 0.1036]], "relaxed_in": "r²SCAN", "starting_structure": "a calculated one from the Materials Project"}, "values": {"infrared_active_lines": 18, "strongest_line_cm-1": null}, "ground_state": {"method": "r²SCAN", "program": "dft", "energy_above_hull_meV_per_atom": 21, "magnetic_order": "none"}, "notes_on_the_results": {"notes": ["In r²SCAN the least direct gap is only 0.14 eV, which is too small for us to rely on the response to a field. So the spectrum's numbers are only as calculated, and none but the number of lines counts as a value.", "The Born charges, as means over directions and each element's atoms, are 0.95 for Cu, 2.16 for Zn, 3.05 for Sn, −1.59 for Se and −1.96 for S.", "The highest longitudinal wave lies at 323 cm⁻¹.", "Spin–orbit coupling may invert the bands, and these values, which leave it out, could then be far off."]}, "run_times": {"this_property": ["r²SCAN DFPT Γ-point phonons, permittivity and Born charges with their ground state (8 atoms, 245 k-points, 10×10×10 k-mesh for the density and further k-points of its own for the field's response): 92 s on 16 vCPUs (AMD EPYC)."]}}